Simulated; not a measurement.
{"material": "an amorphous solid of 53.5% N, 46.5% Si by atoms, at 2.68 g/cm³", "nominal_atomic_percent": {"N": 53.5, "Si": 46.5}, "how_its_cells_were_made": "Learned potentials (NEPs) cooled 6 melts of about 101 atoms (starting temperature 4300 to 5100 K) at 7.7 to 30 K/ps, at the stated density. Of several coolings of each, the amorphous one of lowest energy was annealed by the learned potential PET-MAD. The amorphous ones were 4 from NEP89 and 2 from the NEP fitted to PBEsol. VASP, in r²SCAN+rVV10 without spin, then relaxed each glass's atoms at 0 K. Springs hindered gas molecules from forming while it was hot. The density is an input. So fast a quench leaves far more dangling bonds than a real film has, and the composition may really crystallise or unmix.", "cell": "Number 4 of 6. One cell's values scatter about the glass's.", "atoms_in_the_cell": {"N": 54, "Si": 47}, "structure": {"method": "A learned potential's quench, last relaxed in r²SCAN+rVV10 by our DFT code.", "cubic_cell_side_angstrom": 10.876, "positions_angstrom": {"N": [[5.27, 6.84, 6.45], [0.94, 10.66, 9.51], [6.29, 1.02, 7.71], [0.97, 5.22, 8.66], [2.47, 4.89, 6.31], [8.78, 10.1, 3.34], [7.94, 1.67, 9.81], [0.92, 3.12, 10.02], [7.36, 0.5, 1.48], [7.94, 5.58, 1.0], [3.33, 10.31, 0.16], [4.85, 8.05, 4.08], [1.24, 9.4, 7.17], [6.59, 8.32, 0.4], [10.1, 3.1, 7.56], [1.6, 1.37, 7.03], [4.96, 6.02, 10.25], [6.01, 10.84, 3.92], [3.47, 0.89, 2.85], [5.28, 4.51, 1.64], [4.03, 5.14, 4.16], [7.05, 7.15, 8.65], [8.1, 3.17, 1.42], [0.46, 8.83, 2.92], [10.24, 10.35, 5.34], [8.34, 1.63, 4.28], [5.61, 4.43, 7.54], [9.25, 4.81, 3.75], [3.54, 4.07, 8.95], [5.83, 10.69, 10.1], [4.68, 8.48, 8.98], [8.62, 7.71, 2.43], [5.7, 2.72, 3.94], [10.46, 5.01, 1.19], [8.46, 9.93, 9.41], [9.14, 7.3, 10.42], [4.17, 1.01, 5.67], [2.38, 2.72, 4.55], [3.79, 7.09, 1.66], [8.03, 5.86, 6.33], [5.4, 9.52, 6.39], [9.51, 8.2, 7.48], [9.26, 7.79, 4.78], [1.26, 2.75, 1.85], [10.04, 1.15, 0.15], [0.33, 0.87, 3.55], [3.63, 10.81, 8.2], [9.19, 4.4, 9.57], [6.43, 5.55, 4.08], [10.04, 0.33, 7.77], [10.79, 5.92, 5.92], [6.5, 3.86, 10.05], [1.31, 4.97, 3.45], [2.48, 4.94, 0.55]], "Si": [[5.07, 6.45, 4.75], [7.85, 4.94, 4.82], [8.09, 8.61, 3.85], [3.88, 8.29, 2.69], [7.91, 3.27, 9.13], [9.41, 6.97, 6.23], [6.25, 10.15, 0.8], [8.4, 1.6, 0.61], [1.22, 4.5, 1.73], [10.78, 5.66, 4.16], [2.07, 4.4, 9.81], [5.16, 4.58, 9.29], [3.68, 4.0, 7.21], [2.52, 4.47, 4.59], [10.73, 1.72, 6.94], [4.91, 0.19, 6.97], [1.66, 10.71, 0.19], [8.57, 8.17, 8.97], [1.87, 10.79, 7.97], [5.34, 4.34, 3.37], [4.77, 1.21, 4.05], [4.46, 8.25, 7.2], [5.79, 7.5, 9.86], [10.7, 3.89, 8.84], [7.99, 7.43, 0.92], [0.73, 1.94, 0.4], [10.58, 10.11, 3.64], [9.03, 4.52, 2.07], [6.61, 6.14, 7.26], [7.2, 2.76, 4.95], [6.73, 2.69, 7.25], [9.39, 5.61, 10.74], [4.04, 10.42, 1.78], [4.07, 5.69, 0.87], [4.31, 10.06, 9.6], [6.78, 4.23, 0.8], [10.01, 1.19, 4.88], [7.62, 0.41, 3.24], [2.88, 2.08, 6.1], [5.94, 9.27, 4.74], [2.2, 8.06, 6.57], [7.15, 0.31, 9.13], [10.02, 0.13, 9.49], [1.81, 1.73, 3.18], [10.25, 7.6, 3.23], [1.29, 5.95, 7.05], [10.4, 9.71, 6.89]]}}, "density": {"method": "It's an input.", "g_per_cm3": 2.68}, "pressure": {"method": "The static pressure at that density, in r²SCAN+rVV10 by our DFT code.", "known_error": "It was within 1.5 GPa of VASP's in 19 films. It depends on the quench, and isn't a prediction of a deposited film's stress.", "gpa": -5.6}, "thermal_conductivity": {"method": "Calculated by the harmonic theory of Allen and Feldman, in r²SCAN+rVV10 without spin, by our plane-wave PAW DFT code. That relaxed the cell's atoms again at its volume, to 0.003 eV/Å, and found its force constants by perturbation theory, at 500 eV and the k-point (¼, ¼, ¼). They were interpolated to 4×4×4 wavevectors. The long-ranged forces of the Born charges are left out in this cell, where the filled and empty levels at that k-point, which may be a defect's, lie within 0.5 eV, and the levels there are smeared by 0.05 eV. A mode's diffusivity sums its couplings to the others by the heat flux, and we gave that sum's delta function a Gaussian's standard deviation of 1.7 meV, which is four spacings of the lower half of the modes. The modes have Bose–Einstein statistics, and the structure is frozen at every temperature. Anharmonicity, the long free paths of sound waves, any electrons' heat and a film's interfaces are left out.", "known_error": "It failed its check, and can read far too low. For 17 films of silicon nitride, silicon and carbon at room temperature, it gave a median 0.7 of the measured value, and 0.4 to 1.0 for eight in ten. It told them apart no better than one constant does. Hydrogenated silicon came out at a third of the measured value, and a bulk diamond-like carbon at under a tenth. Three carbon films read 0.8 to 1.5 at room temperature, and 0.4 to 0.9 at 100 K.", "cautions": ["Some of these results are doubtful; see the notes after them."], "at_300_k_w_per_m_k": 1.18, "along_x_y_and_z_at_300_k_w_per_m_k": [1.19, 1.12, 1.24], "by_temperature_w_per_m_k": {"100 K": 0.459, "150 K": 0.73, "200 K": 0.932, "250 K": 1.08, "300 K": 1.18, "400 K": 1.32, "500 K": 1.4, "600 K": 1.45}, "notes_on_the_results": {"cautions": ["In this cell, halving or doubling the Gaussian changes the value at 100 K by 17%."]}}, "run_times": ["r²SCAN+rVV10 relaxation, perturbation theory and Allen–Feldman sums in our DFT code (101 atoms): 564 s on 16 vCPUs (AMD EPYC)."]}